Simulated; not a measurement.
{"formula": "SrCa5Br12", "space_group": "C2/m", "property": "refractive index and optical absorption", "method": {"name": "r²SCAN+rVV10 by independent particles, moved to HSE06's gap, without excitons, local fields, phonons or spin–orbit coupling", "program": "dft", "known_error": "In our tests on 54 crystals with direct gaps over 1.2 eV, it missed the refractive index measured below the gap by 3% on average, while Abbe numbers were about a quarter too high, and absorption near the edge was often only half the measured."}, "notes": ["Local fields would lower the index and the absorption most for light polarised perpendicular to its layers. In our tests on four layered semiconductors, that index less the one within the layers was 0.2 to 0.6 too high, so a large birefringence may be half the real one, and a small one many times too small or of the wrong sign.", "The onsets rest on HSE06's gap, which is too narrow in such halides, and leave out excitons, which lower a real edge and so take back part of that error. In our tests on five, that gap lay from 1.5 eV under the measured edge of absorption to 0.3 above it.", "The remaining notes are on the crystal's structure and ground state.", "The gap of a halide in r²SCAN+rVV10 is typically 25 to 35% too narrow, by our tests."], "caution": "Some of these results are doubtful; see the notes after them.", "structure": {"cell": {"a": 7.414, "b": 12.84, "c": 12.674, "beta": 101.24}, "sites": [["Sr", "2a", 0, 0, 0], ["Ca", "2d", 0, 0.5, 0.5], ["Ca", "4g", 0, 0.3333, 0], ["Ca", "4h", 0, 0.1666, 0.5], ["Br", "4i", 0.125, 0, 0.3759], ["Br", "4i", 0.3056, 0, 0.8726], ["Br", "8j", 0.126, 0.3335, 0.3774], ["Br", "8j", 0.2165, 0.174, 0.1275]], "relaxed_in": "r²SCAN+rVV10", "starting_structure": "a calculated one from the Alexandria database"}, "values": {"refractive_index_at_long_wavelengths": 1.77, "electronic_permittivity": 3.14, "refractive_index_at_589_nm": 1.8, "refractive_index_at_589_nm_by_polarisation": {"perpendicular to the ab plane": 1.78, "along b": 1.82, "along a": 1.82}, "birefringence_at_long_wavelengths": 0.032, "birefringence_at_589_nm": 0.034, "abbe_number": 34, "onset_of_direct_absorption_at_1_per_μm_eV": 5.95, "onset_above_band_gap_eV": 0.19, "onset_of_direct_absorption_at_10_per_μm_eV": 6.34, "direct_absorption_at_589_nm_per_μm": 0, "efficiency_of_an_ideal_solar_cell_0.5_μm_thick_by_direct_absorption_percent": 0.0}, "ground_state": {"method": "r²SCAN+rVV10", "program": "dft", "energy_above_hull_meV_per_atom": 13, "magnetic_order": "none"}, "notes_on_the_results": {"notes": ["Every transition is moved up by 0.56 eV, which makes the least direct gap 5.76 eV, as in HSE06. That is also its band gap. The calculated cell is nearly 3 copies of a smaller one, whose bands it folds together, so the least direct gap here may be an indirect gap of that smaller cell.", "The transition across r²SCAN+rVV10's least direct gap, at Γ in this cell's folded zone, is allowed: its Kane energy 2|p|²/m is 2.53 eV, as a mean over polarisations.", "Some polarisation reaches 1 per μm at 5.79 eV, and at 6.14 eV all of them do, a spread of 0.35 eV. The first polarisation lies perpendicular to the ab plane and the last along a, 90° apart.", "Up to 13 eV, the mean ε₂, smoothed by 0.1 eV, has peaks of 5.0 at 6.9 eV and 5.6 at 8.6 eV.", "Spin–orbit coupling, which is left out, narrows the band gap by 0.08 eV, and may move the onsets by as much."]}, "run_times": {"this_property": ["HSE06 single point with band energies (18 atoms, 12 k-points, bands at 3 k-points): 32 s on 16 vCPUs (Intel Xeon).", "r²SCAN+rVV10 single point with independent-particle optics (18 atoms, 45 k-points, 204 bands, k·p interpolation between the k-points): 98 s on 16 vCPUs (Intel Xeon).", "r²SCAN+rVV10 single point with independent-particle optics (18 atoms, 45 k-points, 1 k-point for the optics, 85 empty bands): 20 s on 16 vCPUs (Intel Xeon).", "Together these used 40 vCPU-minutes."]}}